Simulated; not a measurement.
{"formula": "TiPt5Zn4", "space_group": "P4/mmm", "property": "Bader charges", "method": {"name": "r²SCAN, with Bader's analysis of the density", "program": "our DFT code", "known_error": "In our tests on over 100 crystals, our DFT code's and VASP's mean charges of an element differed by 0.01 e in the median, and by about 0.3 e at most, in perchlorates, where our DFT code's match a calculation with all the electrons."}, "notes": ["Sites are numbered by element in the order of the structure's list, and are given only where an element's atoms differ by 0.05 e or more.", "A Bader charge is not an oxidation state: in a salt it's usually smaller, and in an alloy it also counts how the atoms share the space.", "Our own script averages the atoms' charges, and gives any maximum of the density on a bond between two like atoms of a non-metal or metalloid to those atoms.", "Electrons between the atoms, as in an electride, count as an atom's unless the density has a maximum there.", "The values leave out spin–orbit coupling.", "The remaining notes are on the crystal's structure and ground state.", "r²SCAN can give a metal moments that are too large, or that the real one lacks, and can choose the wrong order."], "caution": "The crystal's structure or ground state is in some doubt; see the notes after the results.", "structure": {"cell": {"a": 2.859, "c": 17.624}, "sites": [["Ti", "1a", 0, 0, 0], ["Pt", "1d", 0.5, 0.5, 0.5], ["Pt", "2h", 0.5, 0.5, 0.1047], ["Pt", "2h", 0.5, 0.5, 0.303], ["Zn", "2g", 0, 0, 0.2062], ["Zn", "2g", 0, 0, 0.4018]], "relaxed_in": "r²SCAN", "starting_structure": "a calculated one from the Alexandria database"}, "values": {"mean_charges_e": {"Ti": 1.49, "Pt": -0.82, "Zn": 0.65}, "charges_of_unlike_sites_e": {"Pt1": -0.67, "Pt2": -1.03, "Pt3": -0.68}, "mean_basin_volumes_Å3": {"Ti": 9.4, "Pt": 18.8, "Zn": 10.2}}, "ground_state": {"method": "r²SCAN", "program": "our DFT code", "energy_above_hull_meV_per_atom": 24, "magnetic_order": "antiferromagnetic", "kind_of_order_is_decided_in_this_method": false}, "notes_on_the_results": {"notes": ["The remaining notes are on the crystal's structure and ground state.", "The magnetic order is undecided, since the lowest states are too close to rank with confidence."]}, "run_times": {"this_property": ["Our DFT code, r²SCAN single point with Bader charges (20 atoms, 288 k-points, spin-polarised): 53 s on 16 vCPUs (AMD EPYC)."]}}